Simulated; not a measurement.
{"material": "amorphous SiO₂/largely crystalline HfO₂ with an oxide layer of 75% B and 25% La", "family": "dipole layers between amorphous silica and largely crystalline hafnia", "design": {"dopant": "B", "codopant": "La", "share": 25}, "added_cations_1e14_per_cm2": {"B": 5.44, "La": 1.81}, "method": "Learned potentials made this structure. NEP89 quenched the two films, and PET-MAD relaxed them, and then, with every mass set to 25 u, melted the middle of the stack at 5000 K, held it at 3200 K for 4.5 ps, cooled it to 1400 K in 9 ps and then to 100 K, and relaxed it. r²SCAN at 500 eV (PAW, Γ point, dipole correction) then relaxed it for up to 12 steps, towards 0.12 eV/Å. Atoms tagged 0 stayed where the potentials put them, and those tagged 2 moved as one body. The undoped stacks' and crystalline oxides' values were calculated beforehand in the DFT code, with the same PAW files. A threshold shift is the vacuum step of a blank, which is the same stack with a layer of HfO₂, less this stack's.", "check_against_measurements": "This method missed its check: for six elements, differences between mean shifts were 0.32 V off, where 0.25 was allowed and predicting no change gives 0.44. That supports a large change's direction, and not its size. The other quantities are unchecked.", "limits": "There is no silicon channel, gate metal or fixed charge, and the layer was put at the interface by hand. The potentials have no explicit long-range electrostatics. PET-MAD's energies favour large dipoles more than r²SCAN's do, so it probably exaggerates differences between layers. The slab's free faces can set its gap. The melt's height is fixed by an assumed volume for each oxide, which the added thickness mostly repeats.", "note": "This is one small glass. Its step scatters from glass to glass by 0.6 to 1.2 V, depending on the layer, so only the mean of many is a prediction. A state's shares are as the DFT code divides it among the atoms, and another division would give other shares.", "zero_of_the_shifts": "The blank only adds HfO₂ to HfO₂, which should shift nothing, yet its vacuum step lies 0.26 ± 0.05 V from that of the stack with no layer, for an unknown cause. So the zero of these shifts is unsure by about that much, and those from the blank were mostly more negative than the measured ones.", "threshold_shift_of_all_cells_V": {"mean": -0.348, "standard_error": 0.078, "cells": 126, "mean_from_the_stack_with_no_layer": -0.085}, "r2SCAN": {"vacuum_step_hafnia_less_silica_eV": -1.097, "slab_gap_eV": 4.471, "highest_filled_state_shares": {"O": 0.95, "Si": 0.0, "Hf": 0.05, "B": 0.0, "La": 0.0}, "lowest_empty_state_shares": {"O": 0.39, "Si": 0.0, "Hf": 0.61, "B": 0.0, "La": 0.0}, "threshold_shift_V": -0.543, "largest_force_left_eV_per_angstrom": 0.104, "dopants": {"B": {"effective_coordination_number": 2.97, "oxygen_bond_angstrom": 1.372, "share_of_its_oxygens_on_Si": 0.25, "share_of_its_oxygens_on_Hf": 0.56}, "La": {"effective_coordination_number": 5.29, "oxygen_bond_angstrom": 2.417, "share_of_its_oxygens_on_Si": 0.45, "share_of_its_oxygens_on_Hf": 0.64}}, "Si_O_Si_bridges": 43, "oxygens_on_one_Si": 11, "O_O_bonds": 0}, "HSE06_on_that_structure": {"vacuum_step_hafnia_less_silica_eV": -1.168, "slab_gap_eV": 5.504}, "structure_from_the_learned_potentials": {"cell_angstrom": [10.5, 10.5, 29.0], "elements": "O O Si O Si O Si O O O O Si O Si O O Si O O O O O O Si O O O O Si O O O Si Si Si O O Si O O Si O Si O O Si Si O O Si O Si Si O Si Si O O O O O O O O O O O Si O O Si Si O O Hf Hf O O O Hf Hf O O O O Hf Hf O Hf O Hf Hf O O O O O O O Hf Hf O O O O O O O O O Hf Hf O O O Hf Hf O O Hf O Hf O O O O Hf O Hf Hf O Hf Hf O O O O O Hf O Hf O O O B O O B O O O B B B O O La O O O La O O B", "tags": "00001100111011010101000000110000100001011011001110101111010001100100101011122122111212212221211121221111211112211212122221222111222112221212122111111111111111111111", "positions_angstrom": [[2.664, 7.051, 7.524], [5.564, 3.476, 7.995], [6.219, 0.589, 7.025], [2.446, 10.055, 8.935], [3.131, 4.07, 13.49], [7.351, 10.079, 10.408], [6.163, 3.412, 6.494], [1.375, 8.033, 5.491], [1.224, 0.178, 12.646], [8.981, 7.022, 10.32], [9.41, 9.411, 12.356], [8.824, 4.387, 7.312], [5.694, 6.599, 11.944], [5.388, 2.83, 11.719], [7.292, 1.156, 8.137], [1.757, 3.841, 12.498], [5.41, 6.345, 6.001], [4.038, 7.086, 9.874], [6.736, 7.254, 5.692], [0.105, 10.484, 10.194], [0.376, 8.959, 7.742], [8.032, 5.595, 7.992], [9.531, 3.603, 8.553], [0.558, 3.048, 8.575], [3.46, 4.846, 8.573], [6.916, 9.828, 6.29], [4.61, 3.884, 12.868], [4.896, 1.467, 12.569], [0.179, 8.973, 6.144], [4.008, 6.889, 5.307], [3.392, 2.081, 8.595], [5.607, 4.732, 5.677], [0.705, 4.127, 11.295], [7.649, 8.38, 6.482], [3.836, 6.4, 8.451], [9.908, 4.815, 6.172], [5.872, 1.86, 6.028], [10.328, 0.122, 11.809], [5.21, 6.528, 7.6], [1.05, 8.141, 10.14], [8.573, 2.689, 11.668], [7.77, 8.082, 8.093], [4.35, 7.385, 11.427], [10.28, 6.586, 8.418], [9.162, 8.438, 5.845], [3.307, 0.58, 7.973], [8.659, 6.881, 8.705], [8.854, 9.202, 14.877], [9.663, 3.914, 11.836], [0.934, 4.253, 6.066], [8.369, 4.443, 15.045], [4.21, 3.451, 8.859], [7.301, 1.038, 9.727], [7.134, 0.089, 13.365], [0.961, 9.475, 9.199], [8.184, 9.34, 13.443], [0.987, 2.714, 5.445], [4.621, 3.555, 10.443], [1.383, 4.032, 7.596], [1.86, 5.415, 5.433], [4.829, 0.07, 7.721], [1.052, 3.076, 10.107], [7.058, 3.086, 12.131], [2.594, 0.757, 6.518], [7.766, 3.491, 6.513], [9.543, 1.507, 12.369], [0.278, 0.039, 5.637], [2.464, 6.873, 5.904], [5.906, 1.506, 10.459], [0.528, 1.597, 7.826], [0.12, 6.84, 10.003], [1.073, 1.298, 6.296], [4.65, 1.429, 17.765], [2.469, 3.593, 18.924], [8.688, 5.05, 19.594], [2.424, 8.641, 23.272], [0.954, 8.644, 21.879], [10.392, 0.108, 20.009], [8.924, 8.652, 21.672], [2.426, 1.639, 23.272], [5.914, 10.416, 18.123], [6.882, 6.208, 15.844], [7.139, 0.044, 16.633], [1.278, 10.393, 23.693], [7.249, 0.284, 19.464], [2.425, 5.137, 23.27], [10.342, 3.391, 22.157], [9.678, 1.594, 17.877], [7.679, 5.143, 23.256], [3.723, 6.89, 23.642], [5.088, 6.892, 22.166], [3.69, 1.874, 19.46], [3.722, 10.39, 23.647], [10.239, 3.296, 20.032], [3.081, 6.865, 12.269], [7.145, 8.196, 12.862], [8.925, 1.642, 21.674], [3.521, 10.327, 14.839], [0.957, 5.14, 21.874], [5.086, 10.392, 22.169], [3.677, 5.174, 19.477], [6.608, 2.966, 15.632], [0.857, 4.004, 16.431], [1.744, 9.332, 19.122], [3.671, 8.646, 21.686], [2.827, 5.528, 14.166], [7.428, 6.31, 18.82], [4.761, 3.444, 20.06], [1.728, 1.192, 18.922], [6.2, 8.643, 21.873], [5.089, 3.391, 22.166], [0.636, 2.956, 18.283], [2.425, 6.878, 19.066], [6.202, 1.64, 21.88], [0.566, 0.42, 15.441], [10.344, 6.892, 22.155], [0.476, 7.691, 18.454], [8.975, 6.895, 23.624], [6.532, 10.39, 23.691], [7.677, 8.643, 23.258], [8.928, 5.144, 21.671], [6.042, 6.661, 17.56], [1.278, 3.392, 23.693], [8.974, 10.394, 23.635], [3.674, 1.638, 21.686], [10.104, 6.729, 19.916], [9.166, 0.018, 16.37], [9.826, 4.663, 17.941], [7.68, 1.641, 23.262], [10.34, 10.394, 22.159], [3.722, 3.387, 23.642], [3.668, 8.447, 19.585], [8.626, 1.638, 19.636], [6.202, 5.143, 21.872], [6.533, 3.395, 23.687], [1.281, 6.889, 23.688], [4.828, 6.87, 20.071], [8.973, 3.393, 23.628], [1.814, 9.757, 14.329], [3.674, 5.138, 21.686], [5.897, 10.343, 11.81], [0.956, 1.643, 21.877], [6.534, 6.894, 23.686], [4.463, 10.395, 19.9], [7.901, 3.139, 15.384], [0.826, 5.647, 10.799], [2.865, 2.904, 14.578], [2.632, 6.755, 13.565], [5.088, 8.513, 17.984], [8.852, 2.12, 15.36], [1.999, 7.78, 14.179], [1.072, 0.038, 19.348], [7.504, 5.53, 14.831], [6.726, 6.888, 12.793], [0.518, 6.422, 16.895], [9.889, 9.1, 17.572], [4.913, 1.669, 15.02], [4.678, 5.345, 17.807], [7.329, 5.912, 13.528], [7.683, 3.346, 19.506], [0.427, 2.588, 14.458], [8.456, 2.061, 10.196], [4.527, 8.969, 11.638], [0.219, 5.121, 16.969]]}, "structure_after_r2SCAN": {"cell_angstrom": [10.5, 10.5, 29.0], "elements": "O O Si O Si O Si O O O O Si O Si O O Si O O O O O O Si O O O O Si O O O Si Si Si O O Si O O Si O Si O O Si Si O O Si O Si Si O Si Si O O O O O O O O O O O Si O O Si Si O O Hf Hf O O O Hf Hf O O O O Hf Hf O Hf O Hf Hf O O O O O O O Hf Hf O O O O O O O O O Hf Hf O O O Hf Hf O O Hf O Hf O O O O Hf O Hf Hf O Hf Hf O O O O O Hf O Hf O O O B O O B O O O B B B O O La O O O La O O B", "tags": "00001100111011010101000000110000100001011011001110101111010001100100101011122122111212212221211121221111211112211212122221222111222112221212122111111111111111111111", "positions_angstrom": [[2.664, 7.051, 7.524], [5.564, 3.476, 7.995], [6.219, 0.589, 7.025], [2.446, 10.055, 8.935], [3.049, 3.897, 13.488], [7.334, 10.04, 10.38], [6.163, 3.412, 6.494], [1.375, 8.033, 5.491], [1.08, 0.116, 12.716], [8.968, 7.006, 10.311], [9.414, 9.208, 12.154], [8.824, 4.387, 7.312], [5.721, 6.328, 11.941], [5.34, 2.71, 11.724], [7.292, 1.156, 8.137], [1.672, 3.756, 12.514], [5.41, 6.345, 6.001], [4.058, 7.019, 9.903], [6.736, 7.254, 5.692], [0.117, 10.475, 10.168], [0.376, 8.959, 7.742], [8.032, 5.595, 7.992], [9.531, 3.603, 8.553], [0.558, 3.048, 8.575], [3.46, 4.846, 8.573], [6.916, 9.828, 6.29], [4.52, 3.719, 12.865], [4.923, 1.327, 12.615], [0.179, 8.973, 6.144], [4.008, 6.889, 5.307], [3.392, 2.081, 8.595], [5.607, 4.732, 5.677], [0.646, 4.08, 11.308], [7.649, 8.38, 6.482], [3.836, 6.4, 8.451], [9.908, 4.815, 6.172], [5.872, 1.86, 6.028], [10.254, 0.016, 11.762], [5.21, 6.528, 7.6], [1.056, 8.115, 10.137], [8.509, 2.607, 11.651], [7.77, 8.082, 8.093], [4.416, 7.187, 11.472], [10.285, 6.583, 8.419], [9.162, 8.438, 5.845], [3.307, 0.58, 7.973], [8.661, 6.878, 8.699], [9.105, 8.861, 14.677], [9.617, 3.804, 11.837], [0.934, 4.253, 6.066], [8.331, 3.806, 14.92], [4.21, 3.451, 8.859], [7.256, 1.005, 9.721], [7.138, -0.413, 13.305], [0.969, 9.451, 9.192], [8.283, 8.927, 13.307], [0.987, 2.714, 5.445], [4.61, 3.503, 10.448], [1.383, 4.032, 7.596], [1.86, 5.415, 5.433], [4.829, 0.07, 7.721], [1.042, 3.063, 10.107], [7.003, 2.958, 12.135], [2.594, 0.757, 6.518], [7.766, 3.491, 6.513], [9.405, 1.355, 12.323], [0.278, 0.039, 5.637], [2.464, 6.873, 5.904], [5.844, 1.436, 10.446], [0.528, 1.597, 7.826], [0.105, 6.822, 10.015], [1.073, 1.298, 6.296], [4.568, 0.738, 17.702], [2.377, 2.886, 18.88], [8.581, 4.362, 19.562], [2.314, 7.932, 23.231], [0.843, 7.935, 21.838], [10.298, -0.606, 19.973], [8.814, 7.943, 21.63], [2.316, 0.93, 23.231], [5.853, 9.718, 18.035], [6.835, 5.506, 15.848], [7.18, -0.697, 16.64], [1.168, 9.683, 23.652], [7.101, -0.382, 19.442], [2.315, 4.428, 23.229], [10.231, 2.681, 22.116], [9.56, 0.93, 17.885], [7.568, 4.433, 23.215], [3.613, 6.181, 23.601], [4.978, 6.182, 22.125], [3.598, 1.157, 19.418], [3.611, 9.681, 23.606], [10.141, 2.609, 19.994], [3.131, 6.71, 12.314], [7.48, 7.601, 12.875], [8.814, 0.932, 21.633], [3.45, 10.015, 14.702], [0.846, 4.431, 21.832], [4.975, 9.682, 22.128], [3.571, 4.466, 19.431], [6.583, 2.373, 15.655], [0.789, 3.377, 16.447], [1.681, 8.648, 19.123], [3.56, 7.936, 21.645], [2.834, 5.344, 14.205], [7.311, 5.619, 18.798], [4.651, 2.732, 20.017], [1.627, 0.5, 18.89], [6.09, 7.933, 21.832], [4.979, 2.681, 22.125], [0.536, 2.267, 18.252], [2.333, 6.188, 19.016], [6.092, 0.93, 21.839], [0.63, 0.108, 15.552], [10.233, 6.182, 22.114], [0.401, 7.029, 18.443], [8.865, 6.185, 23.583], [6.422, 9.68, 23.65], [7.567, 7.934, 23.217], [8.818, 4.434, 21.63], [5.93, 5.953, 17.533], [1.168, 2.682, 23.652], [8.863, 9.685, 23.594], [3.564, 0.929, 21.645], [10.004, 6.034, 19.873], [9.189, -0.54, 16.354], [9.697, 3.972, 17.906], [7.569, 0.931, 23.221], [10.23, 9.685, 22.118], [3.612, 2.678, 23.601], [3.59, 7.756, 19.537], [8.497, 0.954, 19.614], [6.092, 4.433, 21.831], [6.423, 2.686, 23.646], [1.17, 6.18, 23.646], [4.727, 6.159, 20.021], [8.862, 2.684, 23.586], [1.71, 9.49, 14.291], [3.564, 4.428, 21.645], [5.888, 10.242, 11.802], [0.846, 0.933, 21.836], [6.424, 6.184, 23.645], [4.378, 9.696, 19.848], [7.868, 2.521, 15.353], [0.758, 5.613, 10.838], [2.746, 2.696, 14.526], [2.608, 6.552, 13.58], [5.009, 7.819, 17.927], [8.819, 1.522, 15.358], [1.86, 7.519, 14.152], [0.982, -0.656, 19.316], [7.443, 4.901, 14.783], [6.798, 6.432, 12.796], [0.389, 5.77, 16.888], [9.93, 8.491, 17.491], [4.654, 1.423, 15.135], [4.581, 4.614, 17.757], [7.227, 5.356, 13.517], [7.57, 2.662, 19.494], [0.326, 2.213, 14.393], [8.401, 2.051, 10.157], [4.656, 8.757, 11.723], [0.113, 4.471, 16.982]]}, "run_times": ["melt and quench of 2 cells with the learned potential PET-MAD, 64 runs (164 atoms): 2,804 to 8,060 s each on 4 vCPUs (AMD EPYC, Intel Xeon).", "r²SCAN relaxation, 128 runs (164 atoms): 140 to 1,223 s each on 16 vCPUs (AMD EPYC, Intel Xeon).", "HSE06 single point, 4 runs (164 atoms): 433 to 554 s each on 16 vCPUs (AMD EPYC)."]}